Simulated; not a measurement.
{"formula": "Hf2NiZn", "space_group": "P4/mmm", "property": "Bader charges", "method": {"name": "r²SCAN, with Bader's analysis of the density", "program": "our DFT code", "known_error": "In our tests on over 100 crystals, our DFT code's and VASP's mean charges of an element differed by 0.01 e in the median, and by about 0.3 e at most, in perchlorates, where our DFT code's match a calculation with all the electrons."}, "notes": ["A Bader charge is not an oxidation state: in a salt it's usually smaller, and in an alloy it also counts how the atoms share the space.", "Our own script averages the atoms' charges, and gives any maximum of the density on a bond between two like atoms of a non-metal or metalloid to those atoms.", "Electrons between the atoms, as in an electride, count as an atom's unless the density has a maximum there.", "The values leave out spin–orbit coupling."], "caution": "The crystal's structure or ground state is in some doubt; see the notes after the results.", "structure": {"cell": {"a": 3.228, "c": 6.432}, "sites": [["Hf", "2g", 0, 0, 0.2387], ["Ni", "1c", 0.5, 0.5, 0], ["Zn", "1d", 0.5, 0.5, 0.5]], "relaxed_in": "r²SCAN", "starting_structure": "a calculated one from the Alexandria database"}, "values": {"mean_charges_e": {"Hf": 1.24, "Ni": -1.38, "Zn": -1.09}, "mean_basin_volumes_Å3": {"Hf": 15.4, "Ni": 17.7, "Zn": 18.5}}, "ground_state": {"method": "r²SCAN", "program": "our DFT code", "energy_above_hull_meV_per_atom": 90, "magnetic_order": "antiferromagnetic"}, "notes_on_the_results": {"notes": ["The remaining notes are on the crystal's structure and ground state.", "DFT often gives a metal weak moments that the real one lacks, so this one's may not be real."]}, "run_times": {"this_property": ["Our DFT code, r²SCAN single point with Bader charges (8 atoms, 1,734 k-points, spin-polarised): 42 s on 16 vCPUs (AMD EPYC)."]}}